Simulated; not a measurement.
{"formula": "Na3Ho2BiO6", "space_group": "C2/m", "property": "effective masses", "method": {"name": "r²SCAN without spin–orbit coupling or phonons, as the bare bands' conductivity masses, averaged over each edge's carriers at 300 K", "program": "Our DFT code and BoltzTraP2 26.3.1"}, "notes": ["A carrier's mass is the harmonic mean over directions.", "The distance to the next band is the least at one k-point, among the states within 0.1 eV of the edge.", "Spin–orbit coupling on its heavy atoms can change the masses markedly.", "Real 4f levels, which are left out, can lie within the gap, and then take the place of a band edge.", "Coordinates of k are in the reciprocal axes of the conventional cell.", "The remaining notes are on the crystal's structure and ground state.", "Ho is calculated as trivalent, with its 4f electrons held in the core, so their moment and levels are left out. Its PAW file is pslibrary's, regenerated with an added f projector that was set by agreement with VASP.", "The gap in r²SCAN is usually too narrow, but the 4f levels that are left out, above all Pr's and Tb's, can really lie inside a wide gap, and make the real one narrower still.", "With spin–orbit coupling a gap in r²SCAN is usually too narrow, so it needn't be nearer the real one than the gap without.", "The ground state's values with spin–orbit coupling are our DFT code's without it, plus the changes that VASP finds in r²SCAN, since our DFT code can't add it with our PAW files that hold 4f electrons in the core."], "caution": "Some of these results are doubtful; see the notes after them.", "structure": {"cell": {"a": 5.928, "b": 10.269, "c": 5.87, "beta": 109.72}, "sites": [["Na", "2a", 0, 0, 0], ["Na", "4g", 0, 0.3331, 0], ["Ho", "4h", 0, 0.1667, 0.5], ["Bi", "2d", 0, 0.5, 0.5], ["O", "4i", 0.2239, 0, 0.7192], ["O", "8j", 0.2469, 0.3255, 0.7169]], "relaxed_in": "r²SCAN", "starting_structure": "a calculated one from the Alexandria database"}, "values": {"electron_mass_mₑ": 4.1, "electron_masses_by_direction_mₑ": {"at 17° from c": 2.9, "along b": 4.6, "at 17° from the normal to the bc plane": 6.2}, "electron_density_of_states_mass_mₑ": 5.2, "effective_density_of_conduction_states_at_300_K_per_cm3": 3e+20, "conduction_bottom_at": "zone-boundary point k = (0, 0, 0.5)", "distance_to_the_next_conduction_band_eV": 1.1, "hole_mass_mₑ": 3.5, "hole_masses_by_direction_mₑ": {"at 6° from the normal to the bc plane": 2.5, "along b": 3.0, "at 6° from c": 8.9}, "hole_density_of_states_mass_mₑ": 9.2, "effective_density_of_valence_states_at_300_K_per_cm3": 7e+20, "valence_top_at": "near k = (0.25, 0.07, 0.36)", "distance_to_the_next_valence_band_eV": 1.01}, "ground_state": {"method": "r²SCAN", "program": "our DFT code", "energy_above_hull_meV_per_atom": 29, "magnetic_order_without_4f_moments": "none"}, "notes_on_the_results": {"notes": ["The remaining notes are on the crystal's structure and ground state.", "The ground state's band edges weren't searched for again with spin–orbit coupling, so its gap with that may be too wide."], "on_the_method": {"known_error": "We have no test on bands as narrow as its electrons' and holes', whose masses depend strongly on the functional, and whose real carriers often hop as small polarons."}}, "run_times": {"this_property": ["Our DFT code, r²SCAN single point with band energies, 2 runs (12 atoms, 4×4×4 k-mesh): 9 s (bands at 1 k-point) and 16 s (bands at 94 k-points) on 4 vCPUs (Intel Xeon).", "Our DFT code, r²SCAN single point with band energies, 4 runs (12 atoms, 4×4×4 k-mesh): from 8 s (bands at 285 k-points) to 27 s (bands at 320 k-points) on 16 vCPUs (Intel Xeon), summing to 75 s.", "BoltzTraP2, band interpolation and Boltzmann transport (12 atoms, 2 bands, 608 irreducible k-points): 5 s on 4 vCPUs (AMD EPYC).", "Together these used 22 vCPU-minutes."]}}